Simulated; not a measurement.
{"material": "amorphous SiO₂/largely crystalline HfO₂ with an oxide layer of 75% Ta and 25% Gd", "family": "dipole layers between amorphous silica and largely crystalline hafnia", "design": {"dopant": "Gd", "codopant": "Ta", "share": 75}, "added_cations_1e14_per_cm2": {"Gd": 1.81, "Ta": 5.44}, "method": "Learned potentials made this structure. NEP89 quenched the two films, and PET-MAD relaxed them, and then, with every mass set to 25 u, melted the middle of the stack at 5000 K, held it at 3200 K for 4.5 ps, cooled it to 1400 K in 9 ps and then to 100 K, and relaxed it. r²SCAN in VASP at 420 eV (PAW, Γ point, dipole correction) then relaxed it for up to 12 steps, towards 0.12 eV/Å. Atoms tagged 0 stayed where the potentials put them, and those tagged 2 moved as one body. A threshold shift is the vacuum step of a blank, which is the same stack with a layer of HfO₂, less this stack's. The learned potential is poor for open 4f shells, so it melted Y in place of Gd, and only the DFT relaxation tells the two apart. There Gd is trivalent, with its 4f electrons held in the core, so their levels are left out of the gap. Our DFT code has no PAW file of Eu, Gd or Yb with 4f in the core, so VASP calculated these cells. The undoped ones are our DFT code's.", "check_against_measurements": "This method missed its check: for six elements, differences between mean shifts were 0.32 V off, where 0.25 was allowed and predicting no change gives 0.44. That supports a large change's direction, and not its size. The other quantities are unchecked. Measured with Gd alone, in other stacks: about −0.35 V from a cap of unknown dose, though +0.11 V without the gate's silicon overlayer (Caraveo-Frescas et al., Applied Physics Letters, 2012).", "limits": "There is no silicon channel, gate metal or fixed charge, and the layer was put at the interface by hand. The potentials have no explicit long-range electrostatics. PET-MAD's energies favour large dipoles more than r²SCAN's do, so it probably exaggerates differences between layers. The slab's free faces can set its gap. The melt's height is fixed by an assumed volume for each oxide, which the added thickness mostly repeats.", "note": "This is one small glass. Its step scatters from glass to glass by 0.6 to 1.2 V, depending on the layer, so only the mean of many is a prediction. A state's shares are of its weight inside VASP's PAW spheres, and another division would give other shares.", "zero_of_the_shifts": "The blank only adds HfO₂ to HfO₂, which should shift nothing, yet its vacuum step lies 0.26 ± 0.05 V from that of the stack with no layer, for an unknown cause. So the zero of these shifts is unsure by about that much, and those from the blank were mostly more negative than the measured ones. This layer's mean shift is negative from the blank and positive from the stack with no layer, so the calculation doesn't show which way it moves a threshold.", "threshold_shift_of_all_cells_V": {"mean": -0.2, "standard_error": 0.069, "cells": 125, "mean_from_the_stack_with_no_layer": 0.067}, "r2SCAN": {"vacuum_step_hafnia_less_silica_eV": -1.927, "slab_gap_eV": 3.501, "highest_filled_state_shares": {"O": 0.92, "Si": 0.0, "Hf": 0.02, "Ta": 0.0, "Gd": 0.05}, "lowest_empty_state_shares": {"O": 0.15, "Si": 0.0, "Hf": 0.17, "Ta": 0.67, "Gd": 0.02}, "threshold_shift_V": 0.357, "largest_force_left_eV_per_angstrom": 0.285, "dopants": {"Gd": {"effective_coordination_number": 5.01, "oxygen_bond_angstrom": 2.271, "share_of_its_oxygens_on_Si": 0.45, "share_of_its_oxygens_on_Hf": 0.64}, "Ta": {"effective_coordination_number": 5.07, "oxygen_bond_angstrom": 1.947, "share_of_its_oxygens_on_Si": 0.18, "share_of_its_oxygens_on_Hf": 0.71}}, "Si_O_Si_bridges": 42, "oxygens_on_one_Si": 12, "O_O_bonds": 0}, "structure_from_the_learned_potentials": {"cell_angstrom": [10.5, 10.5, 30.0], "elements": "O Si Si O O Si Si O O Si O O O O O O Si Si O O O O O Si O O O O O Si O O Si Si Si O O O O O Si O Si O O Si O Si O O O O O O Si Si Si O Si O Si O O O O O Si Si Si O O O O O O O Hf O O Hf Hf O Hf O Hf O O Hf O O O Hf O O Hf O Hf O O Hf O O O O Hf O O O Hf Hf O O O Hf O Hf O Hf O O O Hf O Hf O Hf O O O Hf O O Hf O O Hf O Hf O O O Hf O O O O Ta O O Ta O Gd O O O O O O O Gd O O Ta Ta O O O Ta Ta O", "tags": "01110110100100100000110011110000010110001101001101000110001101001101100012212112121121211212222111121122221221122221211121122112121112212211212211111111111111111111111111", "positions_angstrom": [[3.617, 1.126, 7.546], [0.275, 0.932, 11.557], [7.941, 1.015, 12.127], [8.001, 0.772, 10.495], [2.63, 7.328, 5.719], [6.498, 5.834, 15.406], [3.168, 0.931, 11.461], [6.095, 4.151, 5.956], [6.376, 9.271, 15.424], [1.507, 3.139, 6.342], [9.418, 0.23, 6.173], [1.708, 7.978, 10.154], [2.141, 4.634, 6.103], [0.182, 6.115, 6.165], [6.007, 2.878, 10.318], [10.441, 2.784, 6.01], [6.279, 2.517, 6.146], [1.749, 6.162, 6.495], [7.219, 9.412, 7.024], [8.988, 1.961, 8.096], [1.73, 1.298, 12.202], [7.115, 10.395, 12.971], [2.459, 2.173, 5.445], [8.832, 9.543, 7.126], [5.137, 4.218, 12.463], [4.15, 9.293, 13.848], [6.989, 6.568, 10.27], [9.947, 6.406, 13.599], [9.32, 8.074, 6.729], [2.61, 7.685, 8.815], [4.846, 8.746, 6.486], [6.202, 2.205, 7.745], [6.778, 5.261, 6.946], [6.75, 0.125, 14.601], [9.443, 6.507, 7.101], [10.4, 1.676, 10.155], [7.133, 2.41, 12.48], [1.699, 2.822, 7.937], [9.465, 6.393, 8.732], [7.808, 2.2, 5.694], [0.476, 8.372, 11.156], [5.063, 7.859, 11.493], [3.26, 8.761, 6.262], [9.542, 7.638, 10.9], [5.09, 1.649, 5.43], [9.194, 1.832, 6.471], [2.944, 1.487, 9.969], [3.87, 8.535, 12.413], [9.324, 9.931, 8.624], [8.881, 5.164, 11.217], [3.969, 6.852, 9.128], [2.619, 8.9, 7.74], [6.53, 4.688, 8.446], [0.256, 9.938, 10.981], [5.64, 2.828, 11.897], [3.077, 2.262, 8.573], [6.088, 8.315, 7.392], [6.265, 6.781, 6.902], [8.658, 6.454, 10.198], [9.524, 1.124, 12.584], [3.602, 1.123, 5.915], [4.441, 1.692, 12.123], [8.343, 5.433, 6.602], [1.749, 6.509, 8.103], [3.348, 9.814, 11.51], [6.788, 6.376, 16.859], [5.746, 3.326, 8.823], [9.175, 0.929, 9.345], [5.46, 7.269, 10.048], [5.972, 8.356, 9.025], [3.092, 10.142, 5.412], [4.138, 3.494, 8.673], [1.817, 2.395, 20.716], [0.352, 7.912, 22.564], [0.401, 9.663, 24.519], [8.972, 7.883, 17.878], [1.767, 9.661, 23.044], [0.934, 5.396, 18.668], [0.523, 5.218, 16.222], [7.016, 2.654, 23.063], [0.23, 7.855, 20.501], [5.604, 0.909, 22.574], [9.839, 0.94, 16.05], [6.915, 0.465, 18.806], [9.607, 4.405, 24.155], [10.084, 3.619, 13.706], [8.459, 9.659, 24.584], [10.27, 3.766, 18.159], [3.633, 5.549, 17.391], [8.127, 4.404, 22.776], [1.538, 0.694, 18.731], [7.016, 6.155, 23.062], [3.202, 9.659, 24.579], [8.461, 6.159, 24.584], [1.766, 2.66, 23.042], [9.485, 9.727, 20.238], [5.723, 0.715, 20.428], [4.019, 1.051, 19.294], [5.611, 4.407, 15.62], [7.019, 9.656, 23.058], [9.733, 2.834, 16.466], [1.257, 7.872, 18.584], [5.646, 2.655, 24.535], [5.6, 4.404, 22.576], [1.765, 6.161, 23.044], [2.882, 7.912, 22.76], [9.317, 10.453, 17.683], [8.13, 7.906, 22.771], [9.606, 7.907, 24.154], [4.524, 8.491, 15.611], [9.83, 2.401, 19.535], [5.601, 7.9, 22.576], [8.46, 2.654, 24.588], [9.608, 0.908, 24.153], [5.646, 6.153, 24.535], [2.743, 6.157, 19.264], [0.35, 4.41, 22.563], [1.054, 3.593, 15.158], [6.743, 6.089, 20.762], [9.063, 5.329, 17.778], [0.403, 2.66, 24.52], [2.98, 9.653, 18.956], [1.554, 9.623, 20.797], [4.349, 4.408, 24.157], [5.645, 9.657, 24.525], [5.446, 4.489, 20.562], [9.184, 6.776, 20.138], [2.884, 0.909, 22.758], [2.796, 7.394, 15.354], [4.349, 7.908, 24.157], [3.866, 7.821, 18.906], [6.863, 9.59, 20.962], [0.299, 0.884, 20.375], [2.88, 4.413, 22.76], [0.402, 6.159, 24.521], [7.684, 6.347, 18.8], [0.355, 0.914, 22.562], [4.35, 0.907, 24.155], [5.54, 1.16, 14.844], [6.302, 2.637, 20.865], [8.132, 0.907, 22.768], [5.34, 7.906, 20.476], [3.203, 2.66, 24.571], [3.203, 6.162, 24.576], [3.034, 3.374, 14.921], [3.707, 4.009, 19.478], [0.027, 6.775, 17.33], [3.613, 9.832, 16.946], [0.866, 8.295, 12.736], [8.144, 9.563, 18.868], [4.317, 9.616, 20.568], [3.546, 1.324, 15.47], [6.684, 8.139, 18.924], [7.594, 5.336, 14.336], [5.36, 6.75, 14.715], [8.204, 0.683, 15.107], [1.626, 6.467, 20.934], [4.154, 2.54, 17.33], [1.157, 1.417, 15.294], [3.918, 5.187, 13.876], [3.055, 7.179, 12.815], [4.239, 6.148, 20.703], [1.352, 7.091, 14.143], [9.006, 4.984, 13.127], [1.707, 5.257, 13.862], [6.264, 4.56, 18.662], [1.638, 3.087, 17.615], [2.69, 2.382, 19.004], [4.885, 4.244, 17.346], [0.281, 7.75, 15.75]]}, "structure_after_r2SCAN": {"cell_angstrom": [10.5, 10.5, 30.0], "elements": "O Si Si O O Si Si O O Si O O O O O O Si Si O O O O O Si O O O O O Si O O Si Si Si O O O O O Si O Si O O Si O Si O O O O O O Si Si Si O Si O Si O O O O O Si Si Si O O O O O O O Hf O O Hf Hf O Hf O Hf O O Hf O O O Hf O O Hf O Hf O O Hf O O O O Hf O O O Hf Hf O O O Hf O Hf O Hf O O O Hf O Hf O Hf O O O Hf O O Hf O O Hf O Hf O O O Hf O O O O Ta O O Ta O Gd O O O O O O O Gd O O Ta Ta O O O Ta Ta O", "tags": "01110110100100100000110011110000010110001101001101000110001101001101100012212112121121211212222111121122221221122221211121122112121112212211212211111111111111111111111111", "positions_angstrom": [[3.617, 1.126, 7.546], [0.314, 0.847, 11.542], [7.988, 0.847, 12.063], [8.005, 0.725, 10.437], [2.63, 7.328, 5.719], [6.89, 5.163, 15.235], [3.2, 0.911, 11.457], [6.095, 4.151, 5.956], [6.654, 8.708, 15.104], [1.507, 3.139, 6.342], [9.418, 0.23, 6.173], [1.722, 7.935, 10.165], [2.141, 4.634, 6.103], [0.182, 6.115, 6.165], [6.039, 2.807, 10.289], [10.441, 2.784, 6.01], [6.279, 2.517, 6.146], [1.749, 6.162, 6.495], [7.219, 9.412, 7.024], [8.988, 1.961, 8.096], [1.755, 1.297, 12.176], [7.285, 10.127, 12.845], [2.459, 2.173, 5.445], [8.832, 9.543, 7.126], [5.302, 4.13, 12.45], [4.207, 9.078, 13.879], [7.008, 6.54, 10.255], [10.291, 5.979, 13.257], [9.32, 8.074, 6.729], [2.61, 7.685, 8.815], [4.846, 8.746, 6.486], [6.202, 2.205, 7.745], [6.778, 5.261, 6.946], [7.078, -0.355, 14.501], [9.443, 6.507, 7.101], [10.428, 1.602, 10.15], [7.183, 2.227, 12.463], [1.699, 2.822, 7.937], [9.465, 6.393, 8.732], [7.808, 2.2, 5.694], [0.5, 8.273, 11.202], [5.151, 7.898, 11.466], [3.26, 8.761, 6.262], [9.561, 7.531, 10.946], [5.09, 1.649, 5.43], [9.194, 1.832, 6.471], [2.985, 1.476, 9.97], [3.916, 8.471, 12.366], [9.324, 9.931, 8.624], [8.917, 4.98, 10.992], [3.969, 6.852, 9.128], [2.619, 8.9, 7.74], [6.53, 4.688, 8.446], [0.318, 9.844, 11.016], [5.726, 2.726, 11.869], [3.077, 2.262, 8.573], [6.088, 8.315, 7.392], [6.265, 6.781, 6.902], [8.666, 6.394, 10.175], [9.546, 0.974, 12.549], [3.602, 1.123, 5.915], [4.506, 1.611, 12.129], [8.343, 5.433, 6.602], [1.749, 6.509, 8.103], [3.36, 9.796, 11.569], [7.241, 5.255, 16.797], [5.746, 3.326, 8.823], [9.185, 0.917, 9.32], [5.485, 7.248, 10.032], [5.972, 8.356, 9.025], [3.092, 10.142, 5.412], [4.138, 3.494, 8.673], [2.651, 1.649, 20.621], [1.218, 7.116, 22.42], [1.267, 8.868, 24.374], [9.419, 6.976, 17.472], [2.633, 8.866, 22.9], [1.692, 4.567, 18.52], [1.013, 4.352, 16.15], [7.882, 1.859, 22.918], [1.039, 7.204, 20.375], [6.47, 0.114, 22.43], [10.259, 0.18, 15.917], [7.76, -0.475, 18.646], [10.474, 3.61, 24.01], [10.401, 3.22, 13.351], [9.326, 8.864, 24.44], [11.019, 2.939, 18.012], [4.366, 4.863, 17.293], [8.993, 3.609, 22.631], [2.362, -0.07, 18.692], [7.882, 5.36, 22.918], [4.068, 8.864, 24.434], [9.328, 5.363, 24.44], [2.633, 1.865, 22.897], [10.377, 9.06, 20.084], [6.634, -0.068, 20.251], [4.897, 0.343, 19.161], [5.983, 3.742, 15.308], [7.885, 8.861, 22.914], [10.234, 2.081, 16.373], [1.832, 7.047, 18.441], [6.512, 1.859, 24.39], [6.466, 3.609, 22.432], [2.632, 5.366, 22.9], [3.748, 7.116, 22.616], [10.08, 9.498, 17.492], [8.996, 7.111, 22.626], [10.472, 7.112, 24.01], [4.847, 7.959, 15.421], [10.604, 1.61, 19.423], [6.468, 7.105, 22.431], [9.326, 1.859, 24.443], [10.474, 0.113, 24.009], [6.512, 5.358, 24.39], [3.464, 5.358, 19.176], [1.216, 3.615, 22.418], [1.275, 2.893, 14.799], [7.552, 5.272, 20.648], [9.76, 4.502, 17.92], [1.269, 1.865, 24.375], [3.814, 8.989, 18.934], [2.406, 8.822, 20.687], [5.215, 3.613, 24.012], [6.511, 8.862, 24.381], [6.199, 3.684, 20.461], [9.763, 6.581, 19.81], [3.75, 0.114, 22.614], [3.25, 6.746, 15.083], [5.215, 7.112, 24.012], [4.472, 7.096, 18.925], [7.744, 8.774, 20.828], [1.117, 0.172, 20.272], [3.746, 3.618, 22.616], [1.268, 5.363, 24.376], [8.275, 5.537, 18.652], [1.221, 0.119, 22.418], [5.216, 0.112, 24.01], [5.957, 0.732, 14.87], [7.146, 1.846, 20.74], [8.999, 0.112, 22.623], [6.073, 7.126, 20.383], [4.069, 1.865, 24.426], [4.069, 5.366, 24.431], [3.241, 2.762, 14.732], [4.438, 3.3, 19.396], [0.628, 5.959, 17.253], [4.177, 9.137, 16.912], [0.907, 8.125, 12.775], [8.984, 8.584, 18.774], [5.206, 8.91, 20.472], [3.905, 0.759, 15.344], [7.288, 7.31, 18.782], [8.02, 4.88, 14.166], [5.794, 6.228, 14.793], [8.569, 0.007, 15.074], [2.356, 5.689, 20.799], [4.845, 1.939, 17.185], [1.442, 0.737, 14.994], [4.116, 4.736, 14.102], [3.132, 7.067, 12.609], [5.031, 5.369, 20.584], [1.63, 6.674, 13.886], [9.284, 4.584, 12.825], [1.959, 4.822, 13.679], [7.023, 3.704, 18.63], [2.326, 2.174, 17.507], [3.51, 1.648, 18.862], [5.687, 3.614, 17.202], [0.806, 6.959, 15.657]]}, "run_times": ["melt and quench of 2 cells with the learned potential PET-MAD, 64 runs (170 atoms): 2,797 to 6,468 s each on 4 vCPUs (AMD EPYC, Intel Xeon).", "r²SCAN relaxation in VASP, 127 runs (170 atoms): 1,144 to 11,300 s each on 16 vCPUs (AMD EPYC, Intel Xeon).", "HSE06 single point in VASP, 4 runs (170 atoms): 1,618 to 2,633 s each on 16 vCPUs (AMD EPYC)."]}